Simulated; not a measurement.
{"material": "amorphous Al₅₀Si₅₀ oxynitride with 8% N", "nominal_atomic_percent": {"Al": 18.64, "N": 5.02, "O": 57.71, "Si": 18.64}, "how_its_cells_were_made": "The learned potential PET-MAD-S 1.6 cooled 6 melts of about 102 atoms (starting temperature 3800 to 4200 K) at 85 to 92 K/ps, with its pressure corrected to DFT's, to 45% of their starting temperature, and then to 300 K in a few ps. VASP, in r²SCAN+rVV10 without spin, then relaxed each glass's atoms and volume at 0 K. Springs kept the hot anions from pairing. So fast a quench leaves more disorder than a real glass has, and the composition may really crystallise or unmix.", "cell": "Number 3 of 6. One cell's values scatter about the glass's.", "atoms_in_the_cell": {"Al": 19, "N": 5, "O": 59, "Si": 19}, "structure": {"method": "A learned potential's quench, last relaxed in r²SCAN+rVV10 by our DFT code.", "cubic_cell_side_angstrom": 10.787, "positions_angstrom": {"Al": [[2.28, 10.32, 5.82], [7.03, 10.73, 1.4], [9.81, 4.07, 3.94], [10.0, 4.89, 9.14], [9.84, 10.21, 0.29], [7.44, 10.33, 4.77], [3.93, 6.31, 6.66], [7.18, 4.74, 3.81], [4.67, 7.48, 9.54], [8.05, 4.77, 6.94], [4.1, 6.09, 3.62], [7.46, 2.97, 8.82], [7.71, 10.52, 8.88], [2.77, 5.75, 0.6], [1.72, 6.24, 8.53], [7.75, 8.47, 0.08], [5.73, 6.3, 1.58], [10.25, 1.78, 8.91], [6.75, 7.68, 7.82]], "N": [[0.43, 5.01, 3.23], [8.52, 4.9, 5.09], [10.18, 7.32, 5.73], [2.12, 6.73, 6.81], [6.8, 7.24, 9.7]], "O": [[3.97, 9.01, 9.27], [7.18, 1.24, 8.18], [7.38, 7.31, 1.5], [4.49, 7.07, 5.15], [8.53, 9.76, 1.36], [3.61, 9.63, 4.98], [6.76, 0.88, 5.59], [10.72, 1.84, 7.22], [6.95, 10.08, 10.41], [4.4, 8.05, 3.02], [3.32, 3.13, 9.01], [8.43, 5.17, 2.57], [1.52, 6.65, 1.31], [2.43, 3.86, 0.51], [5.04, 7.15, 7.78], [9.16, 3.11, 9.3], [7.2, 3.21, 6.92], [6.61, 3.11, 3.71], [4.85, 2.06, 7.07], [1.49, 7.3, 3.95], [7.62, 6.64, 6.64], [9.16, 2.57, 3.33], [0.6, 3.37, 4.99], [2.94, 5.11, 4.51], [9.54, 8.62, 10.2], [7.18, 2.08, 1.4], [7.31, 9.29, 7.76], [4.88, 7.69, 0.62], [2.73, 1.3, 1.47], [10.05, 7.31, 2.29], [2.52, 3.15, 3.08], [9.36, 0.36, 9.59], [9.65, 4.93, 7.49], [0.86, 2.16, 9.9], [0.56, 10.58, 0.95], [5.46, 10.1, 1.79], [2.6, 0.23, 10.02], [10.03, 9.14, 7.71], [6.43, 4.89, 0.52], [2.36, 2.88, 6.68], [1.46, 0.91, 5.21], [4.72, 3.02, 1.45], [4.0, 5.67, 1.83], [3.15, 6.31, 9.73], [6.24, 9.09, 4.72], [0.96, 9.09, 5.74], [6.16, 2.71, 9.95], [8.12, 7.33, 4.03], [8.94, 5.58, 10.4], [5.87, 5.77, 3.31], [7.47, 0.47, 3.18], [1.31, 8.94, 9.28], [0.08, 6.77, 8.93], [2.59, 10.49, 7.48], [2.9, 9.46, 1.35], [4.27, 4.65, 7.04], [7.15, 4.78, 8.68], [9.05, 9.89, 5.31], [1.09, 4.62, 9.21]], "Si": [[2.13, 10.77, 0.75], [1.71, 4.2, 4.0], [4.74, 8.61, 4.58], [10.62, 8.35, 9.0], [7.66, 2.09, 3.06], [6.1, 3.17, 0.65], [3.75, 3.19, 7.42], [6.42, 1.78, 6.8], [8.7, 6.59, 5.37], [1.91, 3.31, 9.76], [1.03, 2.16, 6.1], [2.67, 9.85, 8.92], [7.4, 5.68, 10.0], [4.39, 8.94, 1.61], [10.09, 9.0, 6.09], [0.68, 6.59, 2.67], [1.12, 7.36, 5.57], [3.14, 2.8, 1.67], [8.55, 6.79, 2.56]]}}, "density": {"method": "The volume that VASP's r²SCAN+rVV10 gave after the learned potential's quench.", "known_error": "It was 4% from the measured density (root mean square) in 45 oxide glasses and dense films.", "g_per_cm3": 2.73}, "thermal_conductivity": {"method": "Calculated by the harmonic theory of Allen and Feldman, in r²SCAN+rVV10 without spin, by our plane-wave PAW DFT code. That relaxed the cell's atoms again at its volume, to 0.003 eV/Å, and found its force constants by perturbation theory, at 500 eV and Γ. They were interpolated to 4×4×4 wavevectors, with the long-ranged forces of the Born charges. A mode's diffusivity sums its couplings to the others by the heat flux, and we gave that sum's delta function a Gaussian's standard deviation of 1.5 meV, which is four spacings of the lower half of the modes. The modes have Bose–Einstein statistics, and the structure is frozen at every temperature. Anharmonicity, the long free paths of sound waves, any electrons' heat and a film's interfaces are left out.", "known_error": "It usually reads low, and it failed its check on films. For about 55 bulk oxide glasses at room temperature, it gave a median 0.8 of the measured value, and 0.65 to 1.1 for eight in ten. About a quarter of those were measured as diffusivities, which we multiplied by our own heat capacities. For 19 oxide and nitride films the median was 0.8 too, but that range was 0.5 to 1.6, and it predicted the changes between one laboratory's films no better than assuming none. In–Zn and In–Ga–Zn oxides read 0.45 to 0.75, and no oxide of Hf or Zr could be checked. Other temperatures are nearly unchecked, and the cold values can be much lower still, as Si₃N₄'s was at 100 K.", "at_300_k_w_per_m_k": 1.1, "along_x_y_and_z_at_300_k_w_per_m_k": [1.19, 1.06, 1.05], "by_temperature_w_per_m_k": {"100 K": 0.465, "150 K": 0.7, "200 K": 0.875, "250 K": 1.0, "300 K": 1.1, "400 K": 1.22, "500 K": 1.3, "600 K": 1.35}}, "dielectric_response": {"method": "Perturbation theory in r²SCAN+rVV10 by our DFT code, on a shifted 2×2×2 mesh, with the ions' part from the harmonic modes at Γ. One soft mode can dominate that part in a cell.", "known_error": "These weren't themselves checked against measurements. In 356 oxide cells both constants were a median 2% above those of a method in VASP, whose static constant erred by about 25% against measured oxides. That one was 1.6 to 1.8 times too high for five of nine films with much La or Zr, and only 0.4 to 0.6 of the four highest measured constants, those of Nb₂O₅, SrTa₂O₆, LaLuO₃ and a bismuth borate.", "electronic_dielectric_constant": 2.59, "static_dielectric_constant": 6.38, "mean_born_charges_e": {"Al": 2.74, "N": -2.01, "O": -1.74, "Si": 3.18}}, "run_times": ["r²SCAN+rVV10 relaxation, perturbation theory with a field and Allen–Feldman sums in our DFT code (102 atoms): 397 s on 16 vCPUs (AMD EPYC)."]}